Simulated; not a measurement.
{"formula": "C2H3AgN3O4Re", "space_group": "P-1", "property": "band gap under pressure", "method": {"name": "r²SCAN+rVV10, from cells of slightly less and more volume with the shape and atoms relaxed, at 0 K", "program": "dft", "known_error": "In our tests of r²SCAN on nine mostly stiff crystals without moments, the gap's dE/d ln V was on average 1.0 eV from the measured one and its dE/dP 7 meV per GPa, though a soft crystal's error per GPa can be many times that."}, "notes": ["The slopes leave out spin–orbit coupling, which can change them.", "The remaining notes are on the crystal's structure and ground state.", "r²SCAN+rVV10 puts Cu's and Ag's filled d levels too high, so such a compound's gap is typically 0.6 to 1.1 eV too narrow, and can close."], "caution": "Some of these results are doubtful; see the notes after them.", "values": {"gap_slope_with_pressure_meV_per_GPa": null, "gap_slope_with_log_volume_eV": null, "least_direct_gap_slope_with_log_volume_eV": null, "hydrostatic_bulk_modulus_GPa": null}, "structure": {"cell": {"a": 6.206, "b": 7.517, "c": 14.206, "alpha": 89.05, "beta": 81.73, "gamma": 89.19}, "sites": [["Ag", "2i", 0.2144, 0.1992, 0.2274], ["Ag", "2i", 0.2186, 0.6969, 0.2447], ["Re", "2i", 0.2576, 0.4838, 0.8095], ["Re", "2i", 0.3123, 1, 0.6676], ["C", "2i", 0.209, 0.2683, 0.4456], ["C", "2i", 0.2381, 0.7865, 0.0273], ["C", "2i", 0.2494, 0.0728, 0.0183], ["C", "2i", 0.2547, 0.5525, 0.448], ["O", "2i", 0.0163, 0.5678, 0.8711], ["O", "2i", 0.1061, 0.1514, 0.6531], ["O", "2i", 0.2523, 0.8783, 0.7736], ["O", "2i", 0.2694, 0.5164, 0.6881], ["O", "2i", 0.2672, 0.2572, 0.8324], ["O", "2i", 0.3314, 0.858, 0.5732], ["O", "2i", 0.4399, 0.8948, 0.3388], ["O", "2i", 0.4772, 0.5774, 0.8528], ["N", "2i", 0.2039, 0.3306, 0.3591], ["N", "2i", 0.2321, 0.8452, 0.1141], ["N", "2i", 0.2321, 0.5111, 0.3607], ["N", "2i", 0.239, 0.0273, 0.1084], ["N", "2i", 0.2407, 0.4039, 0.503], ["N", "2i", 0.2494, 0.9255, 0.9654], ["H", "2i", 0.1933, 0.1303, 0.467], ["H", "2i", 0.2333, 0.6486, 0.0086], ["H", "2i", 0.2557, 0.919, 0.8922], ["H", "2i", 0.2433, 0.4013, 0.5751], ["H", "2i", 0.2562, 0.2065, 0.9898], ["H", "2i", 0.2797, 0.6841, 0.4734]], "relaxed_in": "r²SCAN+rVV10", "starting_structure": "a measured one from the Crystallography Open Database"}, "ground_state": {"method": "r²SCAN+rVV10", "program": "dft", "energy_above_hull_meV_per_atom": 184, "band_gap_eV": 2.93, "band_gap_with_spin_orbit_eV": 2.88, "magnetic_order": "none"}, "notes_on_the_results": {"notes": ["Under pressure the structure rearranges, with atoms moving by up to 0.18 Å, so the numbers that follow may be far off, and don't count as results. With 2% less and more volume (steps of 0.02 in ln V), and the shape and atoms relaxed, the pressure changes by +0.40 and −0.35 GPa, which is a bulk modulus of 18.9 GPa. Each 1% of volume changes a by 0.53%, b by 0.52% and c by 0.00%, and the angles too. The r²SCAN+rVV10 gap changes by −75 meV when squeezed and by +79 meV when stretched, so dE/d ln V is 3.83 eV and dE/dP is −202.6 meV per GPa. The least direct gap changes by −63 meV when squeezed and by +65 meV when stretched, so its dE/d ln V is 3.20 eV and its dE/dP is −169.3 meV per GPa.", "Its elastic constants didn't settle whether the structure is mechanically stable, and these results are for it with its symmetry kept."]}, "run_times": {"this_property": ["r²SCAN+rVV10 relaxation in a fixed cell, 11 runs (56 atoms, 60 k-points): from 49 s (1 step) to 6.8 min (10 steps) on 16 vCPUs, summing to 28 min.", "r²SCAN+rVV10 single point with band energies, 3 runs (56 atoms, bands at 36 k-points): from 15 s (18 k-points) to 43 s (16 k-points) on 16 vCPUs, summing to 96 s.", "Together these used 8.0 vCPU-hours."]}}